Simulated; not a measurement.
{"formula": "Mo2Se3S", "space_group": "P-6m2", "property": "piezoelectric response", "method": {"name": "r²SCAN+rVV10, from the Berry phases and stresses of strained cells, the Born charges and the vibrations at Γ, at 0 K, with the response to a field in r²SCAN", "program": "dft", "known_error": "In our tests of r²SCAN on three crystals like wurtzite, d₃₃ was 2 to 20% from the measured one, and a soft crystal's coefficients, or those whose electrons' and atoms' parts largely cancel, can be much further off."}, "notes": ["The coefficients are the independent ones of one domain, in Voigt's notation, with x along a and y in the plane of a and b. e is for a held strain, and d for a free crystal."], "caution": "Some of these results are doubtful; see the notes after them.", "values": {"largest_longitudinal_e_C_per_m2": 0.0, "largest_longitudinal_d_pC_per_N": 0.0, "largest_shear_d_pC_per_N": 0.0, "size_of_hydrostatic_d_pC_per_N": 0.0, "largest_longitudinal_g_mV_m_per_N": 0.1, "largest_thickness_coupling_k2_percent": 0.0, "largest_shear_thickness_coupling_k2_percent": 0.0, "largest_clamped_film_e31f_C_per_m2": 0.0, "largest_harvesting_figure_GPa": 0.0, "e_C_per_m2": {"e22": 0.0}, "d_pC_per_N": {"d22": 0.0}, "elastic_constants_GPa": {"C11": 197, "C12": 49.0, "C13": 11.1, "C33": 48.1, "C44": 15.6}}, "structure": {"cell": {"a": 3.27, "c": 25.868}, "sites": [["Mo", "1a", 0, 0, 0], ["Mo", "1b", 0, 0, 0.5], ["Mo", "2h", "1/3", "2/3", 0.2456], ["Se", "2g", 0, 0, 0.1811], ["Se", "2g", 0, 0, 0.3102], ["Se", "2h", "1/3", "2/3", 0.4355], ["S", "2h", "1/3", "2/3", 0.059]], "relaxed_in": "r²SCAN+rVV10", "starting_structure": "a calculated one from the Alexandria database"}, "ground_state": {"method": "r²SCAN+rVV10", "program": "dft", "energy_above_hull_meV_per_atom": 9, "magnetic_order": "none"}, "notes_on_the_results": {"notes": ["The longitudinal e is largest in size along the lattice's [1 −1 0], at 0.00 C/m². Of that, −0.02 comes from the electrons with the atoms held, and +0.02 from the atoms' shifts.", "A plate's most nearly longitudinal thickness vibration has a coupling k² of under 0.1%, however the plate is cut. A shear thickness vibration's k² is under 0.1% in any cut.", "In a film that its substrate holds in the plane, the transverse coefficient e₃₁,f, which is the charge on its faces for a stretch in the plane, is up to 0.00 C/m² in size, with the film's normal along the lattice's [1 −1 0]. The harvesting figure e₃₁,f²/ε is under 0.1 GPa.", "In size, the largest longitudinal d is 0.0 pC/N, along the lattice's [1 −1 0]. The largest voltage coefficient g of a plate with electrodes on its faces, which is d over the free crystal's permittivity, both along its normal, is 0.1 mV m/N, along the lattice's [1 −1 0]. The largest shear coefficient of any cut is 0.0 pC/N in size, with the field along a, and the shear in a plane that contains the field. The crystal isn't polar, so an equal pressure on all sides gives no polarisation.", "No total e here reaches 0.1 C/m², and two programs' values can differ by 0.02 C/m², so e and the figures that follow from it are rough.", "The lowest vibration at Γ, at 17 cm⁻¹, is too near zero to tell whether the crystal would distort.", "The remaining notes are on the crystal's structure and ground state.", "The crystal's relaxation began in space group P3m1 with 12 atoms in the primitive cell, and ended within 0.03 Å of the higher symmetry of space group P-6m2.", "In r²SCAN+rVV10, a gap as narrow as this crystal's is often half the real one, or less."]}, "run_times": {"this_property": ["r²SCAN+rVV10 finite-difference Γ-point phonons with their ground state (12 atoms, 288 k-points): 3.1 min on 16 vCPUs (AMD EPYC).", "r²SCAN DFPT permittivity and Born charges with their ground state (12 atoms, 288 k-points, 288-point k-mesh for the density and further k-points of its own for the field's response): 52 s on 16 vCPUs (AMD EPYC).", "r²SCAN+rVV10 single point with Berry-phase polarisation, 3 runs (12 atoms, 392 k-points): 2.8 to 3.2 min each on 4 vCPUs (AMD EPYC), summing to 9.0 min.", "r²SCAN+rVV10 single point with Berry-phase polarisation, 2 runs (12 atoms, 392 k-points): 1.9 to 2.0 min each on 16 vCPUs (AMD EPYC).", "Together these used 2.7 vCPU-hours."]}}